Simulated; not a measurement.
{"what": "Modifying a surface, as before an etch: O replaced by 2 Br, on bare tetragonal SrTiO₃(001), SrO-ended", "coverage": "6 exchanges in the cell, which is 5.0 per nm², or 3/2 for each (1×1) cell of the unreconstructed face (a tetragonal cell, with twice the cubic one's area)", "series": "The coverage changes, through 1, 3 and 6 in the cell.", "method": "Plane-wave PAW DFT in our DFT code, with a smooth cutoff centred on 570 eV, a Γ-centred 2×2 mesh, a dipole correction, and Gaussian smearing of 0.02 eV, extrapolated to zero. Slabs and gases were relaxed in r²SCAN+rVV10. RPBE, rev-vdW-DF2 and HSE06 are single points on the r²SCAN+rVV10 structures and lattice, and of those only rev-vdW-DF2 has dispersion. The cell keeps the untreated lattice, so a modified layer can be strained. Energies have no zero-point, thermal or spin–orbit terms, and none is a barrier. Each slab's energy had a search for lower electronic states, spin-polarised ones included (a lighter one in HSE06). Each gas is the lowest of a few shapes, in each functional's own lowest spin, which needn't be the measured ground state.", "starting_surface": "Sr₂₄Ti₁₆O₅₆, over 121.1 Å². The slab was cut from the bulk crystal, with 5 planes, of which the lowest 2 are held. Its back is bare and relaxed. This slab is the plain cut of the crystal's low-temperature form, and leaves out any reconstruction of the real face.", "search": "Basin hopping with short anneals, on the learned potentials PET-MAD-XS and PET-MAD-S (1.6), which have no spin, tried 13,446 structures, with the added atoms on the surface, in its bonds and beneath it. From the lowest, 200 more were tried on another learned potential. The lowest structures at a lower coverage (repeated at other sites) and with other added elements were also tried here, first on a learned potential. The surface's own atoms could move, but none was added or lost beyond the exchange, which fixes only the net composition. A structure didn't count if a molecule had come off, if two like added atoms had bonded, if one lay among the held atoms, or if it stood over 6 Å above the starting top. DFT calculated 20 of them and relaxed 15, with PET-MAD-S choosing the optimiser's steps. The lowest in this cell needn't be the real surface's form, nor one that it can reach.", "known_errors": "This surface's values haven't been checked against measurements. On elemental metals, r²SCAN+rVV10 overbound 14 measured adatoms by a mean 12% of their bonds (0.41 eV), and RPBE erred by 5%. Against nine measured enthalpies of reactions among main-group gases, the bare electronic energies were off by a mean 2% (0.16 eV) in r²SCAN+rVV10, 8% in RPBE, 5% in rev-vdW-DF2 and 2% in HSE06. Against four of tungsten's fluorides, which also lack spin–orbit coupling, r²SCAN+rVV10 overbound by a mean 7% (0.9 eV). Removal energies haven't been checked against measurements, and aren't etch rates. They can jump by several eV between coverages, with how well the hole heals. Of about 1,600 whose remaining atoms another calculation also reached, a fifth were over 10% lower with the rest in its lowest known form. RPBE's removal energies can be far below the others'. In one test each on Si, TiN and HfO₂, relaxing the slabs in RPBE at its own volume raised them by 1, 5 and 19% (up to 0.65 eV), which closed under a fifth of that difference. A second search, twice as hard and from another seed, ended over 0.05 eV a cell above or below the first in 3 of 78 plain overlayers, and in 33 of 76 rebuilt layers. Those 33 differed by a median 3% of the mean reaction energy (0.04 eV), and four by over 10%. On the same structures and one k-point, VASP differed from our DFT code by a mean 0.7% in both 173 reaction energies (0.01 eV) and 100 removal energies (0.03 eV). Lower structures can still have been missed. A rebuilt layer's shift of levels depends on the structure that its search ended in, which all the methods share. In 76 such layers a second search moved it by a mean 22% (0.24 eV) in r²SCAN+rVV10, and by up to 2 eV, with a change of sign. It moved 78 plain overlayers' shifts by a mean 4%, and seven of those by 0.05 to 0.5 eV.", "lowest_structure_in_r²SCAN+rVV10": "Back bonds broken in the cell, besides those of the atoms that were exchanged: 16. Added atoms that lie beneath a neighbour: 6. Atoms other than H, N, O, S and halogens that lie over 1.2 Å from the starting places that they best match: 4 Sr (up to 5.2 Å; 4 lifted by over 1.5 Å, and at most 4.0). New bonds among the surface's own atoms: 2 Sr–O.", "reaction_energies_eV (negative is downhill)": [{"reaction": "O(surface) + 2 HBr(g) → 2 Br(surface) + H₂O(g)", "mean_from_the_starting_surface": {"r²SCAN+rVV10": -2.5, "RPBE": -2.1, "rev-vdW-DF2": -2.26, "HSE06": -2.39}, "methods_on_its_sign": "they agree", "mean_from_3_to_6_in_the_cell": {"r²SCAN+rVV10": -1.73, "RPBE": -1.33, "rev-vdW-DF2": -1.54, "HSE06": -1.61}}, {"reaction": "O(surface) + Br₂(g) → 2 Br(surface) + 1/2 O₂(g)", "mean_from_the_starting_surface": {"r²SCAN+rVV10": -1.06, "RPBE": -0.69, "rev-vdW-DF2": -0.72, "HSE06": -0.86}, "methods_on_its_sign": "they agree"}], "taking_off_an_atom": {"about": "The energy to take one atom of the surface into the gas, alone or with ligands from within 5 Å. PET-MAD-S ranked up to 12 unlike atoms that have enough within that reach, mostly with only their own and the nearest others, and DFT relaxed what the easiest of those left behind. That had no further search, so each value is an upper bound on its reaction's energy in this cell. A lone atom was taken from a modified site. Bonds and moves are net changes, since a like atom can drop into the hole. Only these products were tried.", "from_this_surface": [{"leaves_as": "SrBr₂(g)", "its_unpaired_electrons_in_r²SCAN+rVV10": 0, "energy_eV": {"r²SCAN+rVV10": 3.4, "RPBE": 1.75, "rev-vdW-DF2": 3.1, "HSE06": 2.57}, "methods_on_the_sign": "they agree", "bonds_cut": {"Sr–Br": 7}, "net_bonds_gained_by_the_rest": {"Sr–Br": 1}, "its_ligands": "It had 2 of its 2 ligands already.", "atoms_tried": 8, "largest_move_of_the_rest_Å": 0.85}, {"leaves_as": "TiBr₄(g)", "its_unpaired_electrons_in_r²SCAN+rVV10": 0, "energy_eV": {"r²SCAN+rVV10": 7.26, "RPBE": 4.22, "rev-vdW-DF2": 6.4, "HSE06": 5.94}, "methods_on_the_sign": "they agree", "bonds_cut": {"Ti–O": 5, "Ti–Br": 3, "Sr–Br": 12}, "net_bonds_gained_by_the_rest": {"Sr–O": 3, "Sr–Br": 3, "Ti–Br": -1}, "its_ligands": "It had 1 of its 4 ligands, but by the net change it left 1 of those behind, and took 4 from other atoms.", "atoms_tried": 4, "largest_move_of_the_rest_Å": 4.53}]}, "the_modified_layer": {"about": "All in r²SCAN+rVV10, as means over each group. For the surface's own atoms, two numbers are the values before and after the modification. Bonds are judged by distance. A back bond joins two of the starting surface's atoms, other than H and terminal groups, and counts as broken once it's 25% longer or another atom has gone into it. ICOHP (more negative for a stronger covalent bond, and not a bond energy) and the bond order ICOBI come from our DFT code's own, still provisional projection, and compare only between bonds of the same elements. Bader's charges are left out where their basins are in doubt. Löwdin's depend on the projection, and show only trends.", "added_atoms": [{"atoms": "4 Br, bonded to 3 Sr and 1 Ti, with at least one of those over 0.6 Å above it", "height_over_those_Å": 0.65, "Bader_charge_e": -0.76, "Löwdin_charge_e": -0.61, "Br–Ti": {"length_Å": 2.882, "range_Å": [2.83, 3.01], "ICOHP_eV": -1.38, "ICOBI": 0.22}, "Br–Sr": {"length_Å": 3.067, "range_Å": [2.94, 3.18], "ICOHP_eV": -0.85, "ICOBI": 0.12}}, {"atoms": "3 Br, bonded to 3 Sr", "height_over_those_Å": 1.09, "Bader_charge_e": -0.81, "Löwdin_charge_e": -0.73, "Br–Sr": {"length_Å": 3.108, "range_Å": [2.93, 3.28], "ICOHP_eV": -0.91, "ICOBI": 0.14}}, {"atoms": "2 Br, bonded to 2 Sr and 1 Ti", "height_over_those_Å": 1.47, "Bader_charge_e": -0.74, "Löwdin_charge_e": -0.57, "Br–Ti": {"length_Å": 2.765, "ICOHP_eV": -1.86, "ICOBI": 0.33}, "Br–Sr": {"length_Å": 3.045, "range_Å": [3.0, 3.13], "ICOHP_eV": -0.92, "ICOBI": 0.13}}, {"atoms": "2 Br, bonded to 3 Sr, with at least one of those over 0.6 Å above it", "height_over_those_Å": 1.13, "Bader_charge_e": -0.79, "Löwdin_charge_e": -0.72, "Br–Sr": {"length_Å": 3.066, "range_Å": [2.89, 3.27], "ICOHP_eV": -0.96, "ICOBI": 0.15}}, {"atoms": "1 Br, bonded to 2 Sr", "height_over_those_Å": 0.84, "Bader_charge_e": -0.81, "Löwdin_charge_e": -0.75, "Br–Sr": {"length_Å": 2.984, "range_Å": [2.92, 3.04], "ICOHP_eV": -1.12, "ICOBI": 0.18}}], "lowest_and_highest_added_atom_over_the_starting_top_Å": [0.68, 4.26], "mean_distance_to_the_nearest_like_added_atom_Å": {"Br": 3.64}, "the_surface's_atoms": [{"atoms": "1 Sr, bonded to 3 Br of the added atoms", "rise_Å": 0.02, "Bader_charge_e": [1.61, 1.57], "change_of_Löwdin_charge_e": -0.07, "back_bonds_an_atom": {"before": 7.0, "kept": 5.0, "lost_in_the_exchange": 2.0}, "kept_back_bonds": {"to": "O", "length_Å": [2.65, 2.572], "ICOHP_eV": [-0.6, -0.72], "ICOBI": [0.082, 0.087]}}, {"atoms": "3 Sr, bonded to 4 Br of the added atoms", "rise_Å": 0.12, "Bader_charge_e": [1.61, 1.58], "change_of_Löwdin_charge_e": -0.07, "back_bonds_an_atom": {"before": 7.0, "kept": 5.0, "lost_in_the_exchange": 2.0}, "kept_back_bonds": {"to": "O", "length_Å": [2.649, 2.621], "ICOHP_eV": [-0.6, -0.66], "ICOBI": [0.082, 0.08]}}, {"atoms": "2 lifted Sr, bonded to 4 Br of the added atoms", "rise_Å": 2.27, "Bader_charge_e": [1.61, 1.63], "change_of_Löwdin_charge_e": -0.05, "back_bonds_an_atom": {"before": 6.5, "kept": 0.0, "broken": 4.0, "lost_in_the_exchange": 2.5, "new": {"O": 1.0}}}, {"atoms": "2 lifted Sr, bonded to 5 Br of the added atoms", "rise_Å": 3.93, "Bader_charge_e": [1.61, 1.59], "change_of_Löwdin_charge_e": -0.07, "back_bonds_an_atom": {"before": 6.0, "kept": 0.0, "broken": 4.0, "lost_in_the_exchange": 2.0}}, {"atoms": "6 Ti, bonded to 1 Br of the added atoms", "rise_Å": -0.13, "Bader_charge_e": [2.32, 2.28], "change_of_Löwdin_charge_e": 0.0, "back_bonds_an_atom": {"before": 6.0, "kept": 5.0, "lost_in_the_exchange": 1.0}, "kept_back_bonds": {"to": "O", "length_Å": [1.957, 1.926], "ICOHP_eV": [-4.44, -4.87], "ICOBI": [0.62, 0.743]}}], "broken_back_bonds_in_the_cell": 16}, "levels_eV": {"about": "The edges are the highest filled and lowest empty levels on the mesh, from the vacuum over the top face. The whole slab's are often states of its untreated back, so the upper half's take only levels with a third or more of their weight above about the starting slab's middle, and can jump by 1 eV or more as a level crosses that share. They are a thin slab's, which may be surface states, and aren't the bulk's ionisation energy or electron affinity.", "edges": {"r²SCAN+rVV10": {"before": {"whole_slab": [-4.13, -1.73], "upper_half": [-4.13, -1.73]}, "after": {"whole_slab": [-5.92, -3.96], "upper_half": [-5.92, -3.38]}}, "HSE06": {"before": {"whole_slab": [-4.77, -1.25], "upper_half": [-4.77, -1.25]}, "after": {"whole_slab": [-6.52, -3.49], "upper_half": [-6.52, -2.94]}}}, "rise_of_the_vacuum_level_over_the_held_atoms'_potential": {"r²SCAN+rVV10": 2.27, "RPBE": 2.25, "rev-vdW-DF2": 2.14, "HSE06": 2.29}}, "other_structures": {"others_that_r²SCAN+rVV10_relaxed_to_within_0.01_to_0.2_eV_a_cell": 3, "some_with_other_sites_or_bonds (which needn't be the next lowest)": [{"r²SCAN+rVV10_energy_above_this_one_eV_a_cell": 0.36, "added_atoms": "4 Br bonded to 3 Sr; 3 Br bonded to 3 Sr and 1 Ti, with at least one of those over 0.6 Å above it; 2 Br bonded to 2 Sr and 1 Ti; 1 Br bonded to 2 Sr; 1 Br bonded to 2 Sr, with at least one of those over 0.6 Å above it; 1 Br bonded to 4 Sr and 1 Ti, with at least one of those over 0.6 Å above it. Broken bonds of the surface's own: 17. New ones: 1."}]}, "structure": {"about": "Relaxed in r²SCAN+rVV10, in Cartesian Å, and without its 40 deepest atoms.", "cell": [[11.005, 0.0, 0.0], [0.0, 11.005, 0.0], [0.0, 0.0, 27.0]], "added": ["Br 5.10 2.92 14.09", "Br 2.21 0.04 13.95", "Br 1.98 6.02 13.58", "Br 8.06 0.36 13.00", "Br 10.21 3.24 12.95", "Br 4.72 8.20 12.82", "Br 2.77 2.70 10.76", "Br 5.66 5.31 10.62", "Br 0.18 10.87 10.62", "Br 8.30 8.15 10.59", "Br 5.28 0.36 10.58", "Br 10.91 5.87 10.52"], "others": ["Sr 2.08 3.10 13.59", "Sr 5.21 10.94 13.55", "Sr 7.39 3.19 11.92", "Sr 1.72 8.55 11.89", "O 8.33 2.60 9.87", "O 2.81 8.09 9.86", "Sr 10.86 2.84 9.77", "Sr 5.39 8.29 9.76", "Sr 8.25 0.04 9.74", "Sr 2.77 5.55 9.66", "O 1.35 4.11 8.10", "O 6.83 9.63 8.10", "Ti 8.16 2.82 8.06", "Ti 2.66 8.34 8.06", "O 9.68 1.33 7.97", "O 4.18 6.83 7.97", "O 1.34 1.40 7.89", "O 4.06 4.15 7.89", "O 9.67 4.10 7.88", "O 4.16 9.60 7.88", "O 9.56 9.67 7.88", "O 6.84 6.89 7.87", "O 6.91 1.30 7.84", "Ti 8.30 8.26 7.81", "O 1.42 6.80 7.80", "Ti 10.95 5.57 7.79", "Ti 0.04 0.02 7.79", "Ti 5.55 5.52 7.78", "O 1.35 9.61 7.77", "O 6.86 4.11 7.77", "Ti 5.45 0.05 7.76", "Ti 2.78 2.75 7.75", "O 4.12 1.38 7.69", "O 9.63 6.89 7.68", "Sr 8.26 5.44 6.01", "Sr 2.74 10.93 6.01", "Sr 5.58 2.77 6.01", "Sr 0.06 8.27 6.00", "Sr 10.92 2.76 6.00", "Sr 5.43 8.25 6.00", "Sr 8.26 0.07 5.99", "Sr 2.75 5.59 5.98", "O 8.17 8.33 5.95", "O 2.66 2.82 5.94", "O 11.00 0.01 5.93", "O 0.04 5.43 5.93", "O 5.55 10.94 5.93", "O 5.49 5.50 5.93", "O 8.28 2.72 5.90", "O 2.78 8.24 5.90"]}, "run_times": ["r²SCAN+rVV10 relaxation of the starting surface in our DFT code, with other functionals' single points (96 atoms): 449 s on 16 vCPUs (AMD EPYC).", "r²SCAN+rVV10 relaxations of a gas in our DFT code, with other functionals' single points, 6 runs (2 to 5 atoms): 143 to 800 s each on 8 vCPUs (AMD EPYC, AMD EPYC 9755).", "relaxations with the treatment undone, on the learned potential PET-MAD-S (1.6): 138 s on 16 vCPUs (AMD EPYC).", "HSE06 single points in our DFT code, from r²SCAN+rVV10's states (96 atoms): 1,074 s on 32 vCPUs (Intel Xeon).", "basin hopping on the learned potentials PET-MAD-XS and PET-MAD-S (1.6), 2 runs (102 atoms): 1,784 to 4,024 s each on 16 vCPUs (AMD EPYC, Intel Xeon).", "random changes to structures, with no calculation: 7 s on 4 vCPUs (AMD EPYC).", "relaxations with a learned potential, and not DFT, 2 runs (102 atoms): 7 to 19 s each on one shared H100.", "r²SCAN+rVV10 relaxations of a coverage's candidates in our DFT code, with other functionals' single points (102 atoms): 3,616 s on 16 vCPUs (AMD EPYC 9755).", "r²SCAN+rVV10 relaxations of the surfaces that products leave behind, in our DFT code, with other functionals' single points (99 atoms): 1,506 s on 16 vCPUs (AMD EPYC).", "HSE06 single points in our DFT code, from r²SCAN+rVV10's states (102 atoms): 138 s on one H100."]}